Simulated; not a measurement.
{"formula": "NdGa", "space_group": "Cmcm", "property": "phonon-limited electrical resistivity", "method": {"name": "An attempt at harmonic phonons and their coupling to each spin's electrons by linear response in PBEsol, without spin–orbit coupling", "program": "our DFT code", "known_error": "It leaves out magnons and disorder of the spins, and in our tests it gave 0.24 to 0.79 times the measured resistivities of seven magnets that are ordered at 300 K, and Fe's current a polarisation of 21%, against 77% measured in a film (arXiv:2412.20531), but no crystal in those tests has 4f moments."}, "notes": ["It's in PBEsol since we don't run r²SCAN's linear response on magnets.", "The remaining notes are on the crystal's structure and ground state.", "Nd is calculated as trivalent, with its 4f electrons held in the core, so their moment and levels are left out. Its PAW file is pslibrary's, regenerated with an added f projector that was set by agreement with VASP."], "caution": "The crystal's structure or ground state is in some doubt; see the notes after the results.", "values": {"resistivity_300K_microohm_cm": null}, "structure": {"cell": {"a": 4.476, "b": 11.261, "c": 4.186}, "sites": [["Nd", "4c", 0, 0.1401, 0.25], ["Ga", "4c", 0, 0.4302, 0.25]], "relaxed_in": "r²SCAN", "starting_structure": "a measured one from the Crystallography Open Database"}, "measured": ["The measured Curie temperature is 42 K, from magnetisation at 0.01 T (Zheng et al., AIP Advances, 2018). The calculation holds the 4f electrons of Nd in the core, and so leaves out their moments."], "ground_state": {"method": "r²SCAN", "program": "our DFT code", "energy_above_hull_meV_per_atom": 0, "magnetic_order_without_4f_moments": "ferromagnetic"}, "notes_on_the_results": {"notes": ["No value is given. PBEsol loses its moments, so the response would be of another state than the ground state's. Either state may be the real one.", "The remaining notes are on the crystal's structure and ground state.", "DFT often gives a metal weak moments, outside its 4f shells, that the real one lacks, so this one's may not be real. In the real crystal, ordered 4f spins can induce such weak moments, and set their order."]}, "run_times": {"this_property": ["Our DFT code, PBEsol single point (4 atoms, 90 k-points, spin-polarised): 13 s on 4 vCPUs (Intel Xeon).", "Our DFT code, PBEsol relaxation (4 atoms, 420 k-points, 6 steps): 73 s on 4 vCPUs (Intel Xeon).", "Our DFT code, PBEsol relaxation, 2 runs (4 atoms, 2,048 k-points): 23 s (4 steps) and 43 s (spin-polarised, 2 steps) on 16 vCPUs (Intel Xeon).", "Together these used 23 vCPU-minutes."]}}